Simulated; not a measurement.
{"formula": "Y5MgCu4", "space_group": "P4/mmm", "property": "relaxed structure and formation energy", "method": {"name": "r²SCAN", "program": "dft", "known_error": "On alloys and other crystals with few anions or none in our tests, it missed measured formation enthalpies by 0.05 eV per atom and volumes by 1.5% on average. Its competing phases and elements may have used any of our builds. Put on one zero, their energies agreed within 0.13 meV per atom in nine of ten, but about one magnetic run in fifty ended in another state."}, "notes": ["A learned potential took the relaxation's first steps, and DFT finished it. No distortion of lower symmetry was looked for, except any that an order of spins or orbitals brings, so the crystal may be unstable against one.", "The hull is built from a list of measured and predicted phases of these elements, in the same method. Most of those were relaxed by a learned potential and then loosely by DFT, which in a few left the potential's cell as it was.", "In our tests the cohesive energies of 22 transition metals missed by 0.4 eV per atom on average, and a compound carries its elements' errors in proportion.", "The states at the Fermi level are averaged over about 0.1 eV.", "A label such as Y1 counts that element's sites, in the structure's order.", "The formation energy is relative to hcp Y (ferromagnetic in r²SCAN, unlike the real metal; the moments lower that metal by about 40 meV per Y atom), hcp Mg and fcc Cu.", "Our list of phases has no other structure of this formula, so none was compared."], "structure": {"cell": {"a": 3.478, "c": 18.374}, "sites": [["Y", "1a", 0, 0, 0], ["Y", "2g", 0, 0, 0.1879], ["Y", "2g", 0, 0, 0.3737], ["Mg", "1d", 0.5, 0.5, 0.5], ["Cu", "2h", 0.5, 0.5, 0.0935], ["Cu", "2h", 0.5, 0.5, 0.2845]], "relaxed_in": "r²SCAN", "before_relaxation": {"source": "a calculated one from the Alexandria database", "space_group": "P4/mmm", "cell": {"a": 3.486, "c": 18.484}, "sites": [["Y", "1a", 0, 0, 0], ["Y", "2g", 0, 0, 0.1886], ["Y", "2g", 0, 0, 0.3755], ["Mg", "1d", 0.5, 0.5, 0.5], ["Cu", "2h", 0.5, 0.5, 0.0939], ["Cu", "2h", 0.5, 0.5, 0.2857]]}}, "values": {"formation_energy_eV_per_atom": -0.194, "energy_above_hull_meV_per_atom": 22, "cohesive_energy_eV_per_atom": 3.98, "band_gap_eV": 0.0, "states_at_fermi_level_per_eV_per_atom": 0.66, "unenhanced_sommerfeld_coefficient_mJ_per_K2_per_mol_of_atoms": 1.56, "density_g_per_cm3": 5.4, "volume_Å3_per_atom": 22.22, "magnetic_order": "none", "dimensions_of_bonding": 3, "is_polar": false, "nearest_neighbours_Å": {"Y–Cu": 2.96, "Y–Mg": 3.38}, "neighbours": {"Y1": "8 Cu at 3.00 Å and 6 Y (2 at 3.45 and 4 at 3.48 Å)", "Y2": "8 Cu (4 at 3.01 and 4 at 3.03 Å) and 6 Y (1 at 3.41, 1 at 3.45 and 4 at 3.48 Å)", "Y3": "4 Cu at 2.96 Å, 4 Mg at 3.38 Å and 5 Y (1 at 3.41 and 4 at 3.48 Å)", "Mg": "8 Y at 3.38 Å and 4 Mg at 3.48 Å", "Cu1": "8 Y (4 at 3.00 and 4 at 3.01 Å) and 6 Cu (1 at 3.44, 4 at 3.48 and 1 at 3.51 Å)", "Cu2": "8 Y (4 at 2.96 and 4 at 3.03 Å) and 5 Cu (4 at 3.48 and 1 at 3.51 Å)"}, "shortest_distances_of_other_pairs_Å": {"Mg–Cu": 3.96}, "lowest_mixture_of_other_formulas": [{"formula": "YCu", "space_group": "Pnma", "share_of_atoms": 0.8, "formation_energy_eV_per_atom": -0.242, "structure_is_from": "the Materials Project"}, {"formula": "YMg", "space_group": "Pm-3m", "share_of_atoms": 0.2, "formation_energy_eV_per_atom": -0.112, "structure_is_from": "the Materials Project"}], "energy_above_that_mixture_meV_per_atom": 22}, "notes_on_the_results": {"notes": ["The relaxed crystal is itself among the listed phases, one from Alexandria.", "No lower state came from starting with parallel or opposed spins."]}, "run_times": {"relaxation_and_ground_state": ["The learned potential PET-MAD, first guess at the structure, which DFT may not use (10 atoms): 18 s on 4 vCPUs (AMD EPYC).", "r²SCAN single point, 11 runs: from 11 s (10 atoms, 144 k-points, light settings) to 33 s (20 atoms, 72 k-points, spin-polarised, light settings) on 4 vCPUs (AMD EPYC), summing to 3.6 min.", "r²SCAN single point (20 atoms, 81 k-points, spin-polarised, light settings): 10 s on 16 vCPUs (AMD EPYC).", "r²SCAN relaxation (10 atoms, 162 k-points, 4 steps): 24 s on 4 vCPUs (AMD EPYC).", "r²SCAN relaxation (10 atoms, 392 k-points, 4 steps): 13 s on 16 vCPUs (AMD EPYC).", "r²SCAN single point with band energies (10 atoms, 256 k-points, bands at 130 k-points): 12 s on 16 vCPUs (AMD EPYC).", "Together these used 27 vCPU-minutes."]}}